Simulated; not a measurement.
{"formula": "Ca(HSeO4)2·H2O", "space_group": "P2_1/c", "property": "refractive index and optical absorption", "method": {"name": "r²SCAN+rVV10 by independent particles, moved to HSE06's gap, without excitons, local fields, phonons or spin–orbit coupling", "program": "dft", "known_error": "In our tests on 54 crystals with direct gaps over 1.2 eV, it missed the refractive index measured below the gap by 3% on average, while Abbe numbers were about a quarter too high, and absorption near the edge was often only half the measured."}, "notes": ["Local fields would lower the index and the absorption most for light polarised perpendicular to its chains.", "The remaining notes are on the crystal's structure and ground state.", "The gap in r²SCAN+rVV10 is typically 20 to 30% too narrow, by our tests."], "structure": {"cell": {"a": 5.743, "b": 14.903, "c": 8.072, "beta": 92}, "sites": [["Ca", "4e", 0.2221, 0.1038, 0.0766], ["H", "4e", 0.1471, 0.2003, 0.5001], ["H", "4e", 0.1627, 0.205, 0.6919], ["H", "4e", 0.2586, 0.5086, -0.0361], ["H", "4e", 0.4861, 0.7043, 0.9083], ["Se", "4e", 0.239, 0.5765, 0.2193], ["Se", "4e", 0.2787, 0.6324, 0.7089], ["O", "4e", 0.0041, 0.6358, 0.1824], ["O", "4e", 0.0235, 0.665, 0.6385], ["O", "4e", 0.2041, 0.5259, 0.3972], ["O", "4e", 0.2348, 0.2281, 0.5925], ["O", "4e", 0.2462, 0.0119, 0.5818], ["O", "4e", 0.2743, 0.5258, 0.7596], ["O", "4e", 0.3146, 0.6888, 0.8928], ["O", "4e", 0.4783, 0.6338, 0.2164], ["O", "4e", 0.4962, 0.6589, 0.5971]], "relaxed_in": "r²SCAN+rVV10", "starting_structure": "a measured one from the Crystallography Open Database"}, "values": {"refractive_index_at_long_wavelengths": 1.68, "electronic_permittivity": 2.84, "refractive_index_at_589_nm": 1.7, "refractive_index_at_589_nm_by_polarisation": {"along b": 1.69, "at 20° from c": 1.69, "at 18° from a": 1.73}, "birefringence_at_long_wavelengths": 0.041, "birefringence_at_589_nm": 0.042, "abbe_number": 58, "onset_of_direct_absorption_at_1_per_μm_eV": 6.37, "onset_above_band_gap_eV": 0.54, "onset_of_direct_absorption_at_10_per_μm_eV": 6.9, "direct_absorption_at_589_nm_per_μm": 0, "efficiency_of_an_ideal_solar_cell_0.5_μm_thick_by_direct_absorption_percent": 0.0}, "ground_state": {"method": "r²SCAN+rVV10", "program": "dft", "energy_above_hull_meV_per_atom": 1, "magnetic_order": "none"}, "notes_on_the_results": {"notes": ["Every transition is moved up by 1.39 eV, which makes the least direct gap 5.83 eV, as in HSE06. That is also its band gap.", "The transition across r²SCAN+rVV10's least direct gap, at Γ, is forbidden or nearly so: its Kane energy 2|p|²/m is under 0.01 eV. The first transition at that point whose mean Kane energy is 1 eV or more lies 0.72 eV higher.", "Direct absorption that is under 1 per μm, but can still matter in a thick piece, begins at the least direct gap of 5.83 eV.", "Some polarisation reaches 1 per μm at 6.24 eV, and at 6.59 eV all of them do, a spread of 0.35 eV. The first polarisation lies at 13° from a and the last at 24° from c, 52° apart.", "Up to 13 eV, the mean ε₂, smoothed by 0.1 eV, has peaks of 2.0 at 8.0 eV, 3.6 at 10.6 eV and 3.4 at 12.1 eV.", "The onsets share the error of HSE06's gap. In our tests on crystals other than halides to which it gave 4 to 6 eV, HSE06 missed 14 measured band gaps by 0.4 eV on average, nearly always too narrow, and 28 edges of absorption by as much, either way."]}, "run_times": {"this_property": ["HSE06 single point with band energies (64 atoms, 8 k-points, bands at 4 k-points): 40 s on 32 vCPUs (AMD EPYC).", "r²SCAN+rVV10 single point with independent-particle optics (64 atoms, 24 k-points, 12-point k-mesh for the optics, 382 bands, k·p interpolation between the k-points): 77 s on 16 vCPUs (AMD EPYC).", "r²SCAN+rVV10 single point with independent-particle optics (64 atoms, 24 k-points, 1 k-point for the optics, 119 empty bands): 43 s on 16 vCPUs (AMD EPYC).", "Together these used 53 vCPU-minutes."]}}